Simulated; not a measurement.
{"formula": "C16H12FeN8", "space_group": "C2/c", "property": "orbital make-up of the electronic states", "method": {"name": "r²SCAN+rVV10, with Löwdin's projections of the states", "program": "our DFT code", "known_error": "In our tests on 61 crystals, our DFT code and VASP agreed within 0.05 eV on a centre and 1 point on a share nine times in ten, but another choice of orbitals often changes a share by 10 to 60% of itself, and typically moves a centre by 0.1 eV, or by 0.3 for an early metal's d and 0.7 for a metal's p."}, "notes": ["Our DFT code projects the states on free atoms' orbitals, made orthogonal by Löwdin's method, and our own script averages over energy, so counts and shares are approximate.", "A shell's centre is the mean energy of the middle 80% of its filled states, over all its element's atoms, and its marks are the means around their 10% and 90% points. Its count includes its share of the bonds, so a formally empty shell has one too.", "Energies are from the valence-band top, and states are counted down to −12 eV. A shell may have gaps between its marks, so its centre is a mean and needn't be a level. Weight in a distant band can pull a mark far out, and the centre too.", "The shares of the highest filled and the lowest empty state are means over any states that are degenerate with them. Those within 0.3 eV can differ, since a flatter band nearby can outweigh that state.", "The rest of the states lies in shells that aren't named, such as most elements' outer s, or in no orbital, as between the atoms. Most metals' empty p shells aren't projected on, so their neighbours' counts and shares take in part of that weight.", "The remaining notes are on the crystal's structure and ground state.", "The gap in r²SCAN+rVV10 is typically 20 to 30% too narrow, by our tests."], "caution": "Some of these results are doubtful; see the notes after them.", "values": {"filled_shells": {"Fe 3d": {"electrons_per_atom": 6.5, "centre_eV": -1.17, "lower_mark_eV": -6.2, "upper_mark_eV": -0.1}, "C 2p": {"electrons_per_atom": 2.5, "centre_eV": -5.95, "lower_mark_eV": -9.3, "upper_mark_eV": -2.8}, "N 2p": {"electrons_per_atom": 3.4, "centre_eV": -5.24, "lower_mark_eV": -8.0, "upper_mark_eV": -2.3}, "H 1s": {"electrons_per_atom": 0.6, "centre_eV": -6.74, "lower_mark_eV": -10.1, "upper_mark_eV": -4.1}}, "shares_within_0.3_eV_of_the_valence_band_top_percent": {"Fe 3d": 76, "N 2p": 15, "C 2p": 8, "the rest": 1}, "shares_within_0.3_eV_of_the_conduction_band_bottom_percent": {"C 2p": 66, "N 2p": 22, "Fe 3d": 3, "H 1s": 3, "the rest": 6}, "shares_of_the_highest_filled_state_percent": {"Fe 3d": 73, "N 2p": 19, "C 2p": 7, "the rest": 1}, "shares_of_the_lowest_empty_state_percent": {"C 2p": 65, "N 2p": 24, "H 1s": 4, "the rest": 7}}, "structure": {"cell": {"a": 15.967, "b": 9.352, "c": 12.361, "beta": 123.12}, "sites": [["Fe", "4c", 0.25, 0.25, 0], ["C", "8f", 0.0442, 0.172, 0.9427], ["C", "8f", 0.0549, 0.1531, 0.2697], ["C", "8f", 0.1101, 0.2885, 0.3345], ["C", "8f", 0.1062, 0.3516, 0.4338], ["C", "8f", 0.1166, 0.1682, 0.7169], ["C", "8f", 0.1523, 0.4817, 0.4841], ["C", "8f", 0.1657, 0.3597, 0.2952], ["C", "8f", 0.2098, 0.4899, 0.3497], ["N", "8f", 0.047, 0.135, 0.5991], ["N", "8f", 0.1274, 0.2044, 0.9871], ["N", "8f", 0.1829, 0.1928, 0.8221], ["N", "8f", 0.2017, 0.4468, 0.9412], ["H", "8f", 0.0584, 0.1345, 0.1849], ["H", "8f", 0.0667, 0.3005, 0.4719], ["H", "8f", 0.0929, 0.0623, 0.3346], ["H", "8f", 0.1486, 0.4662, 0.0595], ["H", "8f", 0.1738, 0.3147, 0.2205], ["H", "8f", 0.2517, 0.4516, 0.8188]], "relaxed_in": "r²SCAN+rVV10", "starting_structure": "a measured one from the Crystallography Open Database"}, "ground_state": {"method": "r²SCAN+rVV10", "program": "our DFT code", "energy_above_hull_meV_per_atom": 237, "magnetic_order": "none"}, "notes_on_the_results": {"notes": ["What a shell has below the lowest energy that is counted, as in the 2s bands of N, O and F, is left out, so its count can be short. That limit may run through a band here, so the marks and centres of H 1s may depend on it.", "The remaining notes are on the crystal's structure and ground state.", "Its volume ends 11% smaller than in the measured structure from which it began. The calculation leaves out thermal and zero-point expansion.", "An atom of Fe has a shortest bond of 1.92 Å, against 2.15 in the starting structure. So it may have ended in a lower spin state than the real crystal's, and then the structure, moments and gap aren't the real one's."]}, "run_times": {"this_property": ["Our DFT code, r²SCAN+rVV10 single point with density of states (74 atoms, 4×4×4 k-mesh, 8×8×8 k-mesh for the density of states): 4.8 min on 16 vCPUs (AMD EPYC)."]}}